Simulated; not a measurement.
{"formula": "CaEuBr4", "space_group": "P2/m", "property": "refractive index and optical absorption", "method": {"name": "r²SCAN+rVV10 by independent particles, moved to HSE06's gap, without excitons, local fields, phonons or spin–orbit coupling", "program": "dft", "known_error": "We have no test on magnets, and in our tests on 54 other crystals with direct gaps over 1.2 eV, it missed the refractive index measured below the gap by 3% on average."}, "notes": ["The onsets share the error of HSE06's gap. In our tests on three rock-salt chalcogenides of divalent europium, HSE06's gap was 1 to 1.5 eV narrower than the measured one, and we have no test on its other compounds.", "The remaining notes are on the crystal's structure and ground state.", "r²SCAN can make the volume of a compound of divalent Eu 5% too small.", "r²SCAN puts europium's filled 4f states too high, so the real gap may be much wider than r²SCAN's.", "r²SCAN+rVV10 can choose the wrong magnetic order, or give one to a crystal that really has none."], "caution": "Some of these results are doubtful; see the notes after them.", "structure": {"cell": {"a": 6.229, "b": 4.323, "c": 7.524, "beta": 90.24}, "sites": [["Ca", "1a", 0, 0, 0], ["Eu", "1f", 0, 0.5, 0.5], ["Br", "2m", 0.2568, 0, 0.3227], ["Br", "2n", 0.249, 0.5, 0.8439]], "relaxed_in": "r²SCAN+rVV10", "starting_structure": "a calculated one from the Open Quantum Materials Database"}, "values": {"refractive_index_at_long_wavelengths": 1.74, "electronic_permittivity": 3.04, "refractive_index_at_589_nm": 1.78, "refractive_index_at_589_nm_by_polarisation": {"along a": 1.73, "along c": 1.79, "along b": 1.81}, "birefringence_at_long_wavelengths": 0.062, "birefringence_at_589_nm": 0.078, "abbe_number": 26, "onset_of_direct_absorption_at_1_per_μm_eV": 3.37, "onset_above_band_gap_eV": 0.04, "onset_of_direct_absorption_at_10_per_μm_eV": 7.67, "direct_absorption_at_589_nm_per_μm": 0, "efficiency_of_an_ideal_solar_cell_0.5_μm_thick_by_direct_absorption_percent": 1.9}, "ground_state": {"method": "r²SCAN+rVV10", "program": "dft", "energy_above_hull_meV_per_atom": 37, "magnetic_order": "ferromagnetic", "kind_of_order_is_decided_in_this_method": false}, "notes_on_the_results": {"notes": ["Every transition is moved up by 2.12 eV, which makes the least direct gap 3.34 eV, as in HSE06. That is also its band gap.", "The transition across r²SCAN+rVV10's least direct gap, at Γ, is weak: its Kane energy 2|p|²/m is 0.14 eV, as a mean over polarisations. That is summed over the 2 transitions within about 0.03 eV of the lowest. No transition at that point up to 3.0 eV higher has a mean Kane energy of 1 eV.", "Some polarisation reaches 1 per μm at 3.34 eV, and at 3.51 eV all of them do, a spread of 0.17 eV. The first polarisation lies along b and the last nearly perpendicular to the bc plane, 90° apart.", "Up to 10 eV, the mean ε₂, smoothed by 0.1 eV, has peaks of 0.80 at 3.7 eV and 4.3 at 8.5 eV.", "The shift exceeds the gap that it corrects, so the strength of the absorption near the edge is uncertain. Where that absorption is strong, the index is uncertain too, even at long wavelengths. In a magnet one shift for all transitions is crude, and those within an ion's own shell, which colour many such crystals, are missing. Local fields would lower the index and the absorption most for light polarised perpendicular to its layers. In our tests on four layered semiconductors, that index less the one within the layers was 0.2 to 0.6 too high, so a large birefringence may be half the real one, and a small one many times too small or of the wrong sign. r²SCAN+rVV10 misplaces the f levels of Eu, so the transitions from or to them are unreliable.", "The remaining notes are on the crystal's structure and ground state.", "The magnetic order is undecided, since the lowest states are too close to rank with confidence.", "The gap depends on the order: in r²SCAN+rVV10 and on the same k-points, another state, with opposed spins and no net moment, has a gap that is 0.09 eV wider."]}, "run_times": {"this_property": ["HSE06 single point with band energies (6 atoms, 48 k-points, bands at 5 k-points, spin-polarised): 11 s on 16 vCPUs (AMD EPYC).", "r²SCAN+rVV10 single point with independent-particle optics (6 atoms, 224 k-points, 112-point k-mesh for the optics, 84 bands, k·p interpolation between the k-points, spin-polarised): 39 s on 16 vCPUs (Intel Xeon).", "r²SCAN+rVV10 single point with independent-particle optics (6 atoms, 224 k-points, 1 k-point for the optics, 28 empty bands, spin-polarised): 30 s on 16 vCPUs (Intel Xeon).", "Together these used 21 vCPU-minutes."]}}